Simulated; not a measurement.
{"fragment": "SiH2Cl", "formula": "SiH2Cl", "covered_by": "N(CH3)2*, 5 in the cell, or 4.0 a nm²", "face": "tetragonal MoSi₂(112)", "about": "Part of a network of reactions for the thermal atomic layer deposition of MoSi2 on itself. The slab was cut from the crystal at rev-vdW-DF2's lattice (a = 3.215, c = 7.867 Å), and is 8.3 Å thick, with its lowest 57% of atoms held and Si outermost. In rev-vdW-DF2 it had the lowest surface energy of 19 endings of 9 low-index faces that aren't polar, each in its smallest cell, at chemical potentials midway between those of the film's equilibria with its two neighbouring solids. In rev-vdW-DF2's tests of this slab with Cl, CO and an adatom, a finer k-mesh than the energies' moved an energy of adsorption by up to 0.02 eV (1.8%), a wider cell (where the site was the same) by 0.03 eV (2.3%), and more held layers by 0.09 eV (7.4%), where the percentages are of those energies' mean size. Its outer atoms shift off their symmetric places, in patterns that lie within 0.02 eV a cell of one another. The film is taken to be this form of the crystal, though it may grow in another, or be amorphous.", "method": "Plane-wave PAW DFT in our DFT code. rev-vdW-DF2 made the structures and vibrations, from starts that learned potentials proposed, and r²SCAN+rVV10, optB88-vdW and RPBE are single points on those structures. optB88-vdW is close kin to rev-vdW-DF2, so their agreement shows little. RPBE has no dispersion, so it binds large fragments too weakly, to the slab and to each other. A star marks what is adsorbed. Energies are electronic, with no zero-point energy unless they say so. PET-MAD ran with D3 dispersion. The slab is Mo24Si60, with its lowest 48 atoms held, in a cell of 1.24 nm² by 25 Å, with a dipole correction. Its k-mesh is 2×2 shifted for structures and 3×3 for energies, which are extrapolated from a Gaussian smearing of 0.2 eV. Each energy had a search for lower electronic states. rev-vdW-DF2's also tested for a magnet, and the other methods have spin only where it found one. In a bond or a structure the slab's atoms are marked (s) and the layer's (l), and z is from the slab's highest atom under the layer alone. Atoms count as bonded within 1.22 times the sum of their covalent radii plus 0.1 Å, and hollows of different stacking aren't told apart. Wavenumbers are with the slab held still, so by the reduced mass the stretch of a bond to one of its atoms is too low, by up to about half where that atom is much the lighter. The layer is held still too, so the stretch of a heavy atom's bond to one of its light atoms can be several times too low. The layer's copies are spectators, and whatever the equation names is added to them. Every structure has that same count, which stay whole on the slab but are arranged anew, and its energy is taken against the layer alone, as its own search arranged it, which needn't be the lowest way. What is added can squeeze the spectators into the rest of a small cell, which can cost more than on a wide face at this coverage. Only a metal atom that is added, bare or in a complex, may bond to spectators, and not if one of its ligands is their like. Any other bond to one counts as another species, and so as another step. Whether such a layer would form, or last at a process's temperature, isn't tested here.", "the_layer_alone_in_rev-vdW-DF2": {"copies_by_their_bonds": {"N to 1 Si": 5}}, "known_errors": ["Against 9 binding energies of H, O and small molecules on Ru, Rh and Ir, derived from measurements, the mean absolute error was 0.33 eV (29% of the mean size) in rev-vdW-DF2, 0.49 (43%) in r²SCAN+rVV10, 0.33 (29%) in optB88-vdW and 0.29 (25%) in RPBE. In rev-vdW-DF2, all of them were too strong. RPBE's error is mostly that of NH₃ and two alkanes, which it binds too weakly or not at all. In rev-vdW-DF2, 7 differences between them of over 0.2 eV (0.61 on average) were 25% off, and 100% had the right sign. So rev-vdW-DF2 missed our pass mark (0.2 eV and 25%, with differences under 50% off and 85% right in sign). Trends between faces are barely tested. No measured case had a halogen, a precursor or a large ligand, or was on Mo or a compound.", "That check is of clean faces. Among spectators only two values were checked, water's binding among O on Ru and CO's barrier to burning among O on Rh (with 0.44 of a layer, against the measured 0.5), and the mean absolute error was 0.18 eV (20% of the mean size) in rev-vdW-DF2, 0.33 (37%) in r²SCAN+rVV10, 0.18 (21%) in optB88-vdW and 0.27 (30%) in RPBE. These are too few for a pass.", "A lower arrangement may exist. A fragment that is no step's reactant has seldom had such a start.", "Of 161 random states and tops on covered faces, a search twice as long from another seed found one lower by over 0.1 eV for 29 (18%), by 1.12 eV at most, and only a higher one for 25. It found one for 1 of the 2 that had none.", "In 14 random cases with no spin in the narrower cells, VASP's r²SCAN+rVV10 gave the saddles' heights over their two ends within 0.008 eV of this program's on average (1.0% of their mean size), and 0.04 eV at worst."], "search": "The learned potential PET-MAD relaxed 68 starts, and then 32 changes to the lowest. Some were set aside, as it bonded to a spectator (6 starts); it broke up (4 starts); one of the slab's atoms left its site (1 start). Another learned potential relaxed the lowest again. DFT relaxed 4 of the proposed structures.", "reaction": "SiH4(g) + HCl(g) → SiH2Cl* + 1.5 H2(g)", "its_energy_eV": {"covered": {"rev-vdW-DF2": -1.21, "r²SCAN+rVV10": -1.3, "optB88-vdW": -1.32, "RPBE": -0.17, "range": "1.15 eV, 115% of their mean size (0.11 eV without RPBE)", "signs": "agree"}, "clean": {"rev-vdW-DF2": -1.66, "r²SCAN+rVV10": -1.76, "optB88-vdW": -1.73, "RPBE": -1.16}}, "rise_from_the_clean_face_eV": {"rev-vdW-DF2": 0.45, "r²SCAN+rVV10": 0.46, "optB88-vdW": 0.41, "RPBE": 1.0, "range": "0.59 eV, 102% of their mean size (0.05 eV without RPBE)", "signs": "agree"}, "in_rev-vdW-DF2": {"bonded": "Si to 1 Si", "bonded_on_the_clean_face": "Si to 1 Si", "bonds_to_the_slab_Å": {"Si1–Si(s)": [2.37]}, "own_bonds_Å": {"Si1–H2": 1.5, "Si1–H3": 1.49, "Si1–Cl4": 2.12}, "bader_charge_e": -0.18, "bader_charges_e": {"Si1": 1.86, "H2": -0.64, "H3": -0.64, "Cl4": -0.76}, "work_function_eV": {"the_layer_alone": 3.76, "with_it": 4.14}, "wavenumbers_cm-1": "66 70 107 174 270 465 482 667 755 905 2130 2162", "to_the_nearest_spectators_Å": ["H3–H(l) 2.21", "Si1–H(l) 2.66", "Cl4–C(l) 3.49"], "structure_Å": "Si1 0.00 0.00 2.12; H2 -0.28 -1.44 2.42; H3 1.47 0.21 2.23; Cl4 -0.83 1.02 3.78; Si(s) -0.69 0.66 -0.04; H(l) 3.66 0.02 1.99; H(l) -2.37 -1.14 1.79; C(l) -3.14 3.27 2.47"}, "doubts": ["Some of these results are doubtful; see the notes after them."], "notes_on_the_results": {"doubts": ["In rev-vdW-DF2 1 of 5 starts of SiH2Cl* on the clean face didn't stay as they were. The lowest of those became SiHCl* + H*, 0.42 eV below the given state, which may be short-lived."]}, "run_times": ["a search for a fragment's layers with the learned potential PET-MAD (165 atoms): 3,953 s on 16 vCPUs (AMD EPYC).", "anneals by molecular dynamics, and relaxations with a learned potential, and not DFT (129 atoms): 100 s on one shared H100.", "relaxations with a learned potential, and not DFT, 2 runs (129 to 133 atoms): 2 to 4 s each on one shared H100.", "rev-vdW-DF2 relaxation of a slab in our DFT code, 9 runs (129 to 133 atoms): 160 to 630 s each on 16 vCPUs (AMD EPYC, Intel Xeon).", "rev-vdW-DF2 single point on a slab in our DFT code, with a search for lower electronic states, 3 runs (129 to 133 atoms): 66 to 355 s each on 16 vCPUs (AMD EPYC, Intel Xeon).", "a search for a fragment's poses with the learned potential PET-MAD (88 atoms): 205 s on 16 vCPUs (AMD EPYC).", "a search for a fragment's poses among spectators with the learned potential PET-MAD (133 atoms): 678 s on 16 vCPUs (AMD EPYC).", "r²SCAN+rVV10 single point on a slab in our DFT code, with a search for lower electronic states, 2 runs (129 to 133 atoms): 143 to 216 s each on 16 vCPUs (AMD EPYC).", "optB88-vdW single point on a slab in our DFT code, with a search for lower electronic states, 2 runs (129 to 133 atoms): 51 to 65 s each on 16 vCPUs (AMD EPYC).", "RPBE single point on a slab in our DFT code, with a search for lower electronic states, 2 runs (129 to 133 atoms): 51 to 55 s each on 16 vCPUs (AMD EPYC).", "rev-vdW-DF2 force constants of an adsorbate by finite differences in our DFT code (133 atoms): 633 s on 16 vCPUs (Intel Xeon)."]}